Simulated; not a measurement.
{"formula": "Ni20Ga3B6", "space_group": "Fm-3m", "property": "dilute substitutional solute", "of": {"solute": "Si"}, "method": {"name": "r²SCAN supercell, relaxed in a fixed cell and corrected for its strain", "program": "dft", "known_error": "In pure non-magnetic metals, plain r²SCAN missed 22 measured heats of solution by 0.13 eV on average and up to 0.5, 32 changes of volume by 0.6 Å³ and up to 3.8, with transition metals' the worst, and 18 bindings with a vacancy by 0.07 eV and up to 0.2, and all three heats at saturation were 0.3 to 0.7 eV too high; no compound was checked."}, "notes": ["One atom of Si took the place of one of Ga or B or Ni in a supercell of 116 atoms that repeats every 10.4 Å, and the atoms were relaxed in the fixed cell. Each of five unlike sites was calculated.", "An element's sites are numbered in the order in which the structure lists them."], "values": {"replaces": "Ga", "site": ["Ga", "4a", 0, 0, 0], "heat_of_solution_from_its_element_eV": -1.2, "chemical_potential_of_the_replaced_atom_for_that_heat_from_its_element_eV": -1.01, "heat_of_solution_at_saturation_eV": 0.2, "change_of_volume_Å3_per_solute_atom": -1.8}, "structure": {"cell": {"a": 10.4}, "sites": [["Ni", "32f", 0.3822, 0.3822, 0.3822], ["Ni", "48h", 0, 0.1688, 0.1688], ["Ga", "4a", 0, 0, 0], ["Ga", "8c", 0.25, 0.25, 0.25], ["B", "24e", 0.2761, 0, 0]], "relaxed_in": "r²SCAN", "starting_structure": "a calculated one from the Materials Project"}, "ground_state": {"method": "r²SCAN", "program": "dft", "energy_above_hull_meV_per_atom": 0, "magnetic_order": "none"}, "notes_on_the_results": {"notes": ["Its heat of solution on Ga1 is −1.20 eV, counted from Si (space group Fd-3m), so dissolving it gives off heat. That is for the growth of the host that favours the solute most, with a chemical potential, counted from the element at 0 K, of −1.01 eV for Ga, in equilibrium with solid Ni₂₁Ga₂B₆ from the Materials Project and solid Ni₂B from the Materials Project. The heat would be −1.15 eV on Ga2, −0.38 eV on B, −0.33 eV on Ni2 and 0.39 eV on Ni1, in the growth that favours each. So those differences needn't be site preferences. The Si prefers the site of Ga1 to that of Ni2 by 1.04 eV where the host is grown poorest in Ga, the site of Ga1 to that of B by 0.75 eV where it is poorest in B, and the site of Ga1 to that of Ni2 by 0.36 eV where it is poorest in Ni. At saturation the heat on Ga1 is 0.20 eV, with chemical potentials, counted from the elements at 0 K, of −1.40 eV for Si and −1.01 eV for Ga, in equilibrium with solid Ni₂₁Ga₂B₆ from the Materials Project, solid Ni₆Si₂B from the Materials Project and solid Ni₂B from the Materials Project. The higher the heat at saturation, the less dissolves.", "With the Si on Ga1, relaxing moves the nearest atoms: 12 Ni by 0.03 Å inwards; 6 B by 0.02 Å outwards. The Si stays on the site, and as nearest neighbours has 12 Ni at 2.45 Å and 6 B at 2.89 Å. By the cell's stress and the host's bulk modulus, each atom of Si would shrink the crystal by 1.8 Å³, or 18% of a mean atom's volume. This state has no moments, and no run started with one on the solute.", "On Ga2 the Si would change the volume by −2.1 Å³, and has 4 Ni at 2.29 Å. On B it would change the volume by +9.0 Å³, and has 8 Ni at 2.18 Å. On Ni2 it would change the volume by +1.6 Å³, and has 2 B at 2.20 Å, 9 Ni at 2.23 to 2.53 Å and 1 Ga at 2.66 Å. On Ni1 it would change the volume by +2.1 Å³, and has 3 B at 2.20 Å, 9 Ni at 2.41 to 2.53 Å and 1 Ga at 2.56 Å.", "No site between the atoms was calculated. Each cell was relaxed again after the Si had been pushed 0.3 Å off its place, so that no symmetry could hold it. That gained no more than 0.02 eV. A lower form may still have been missed. Zero-point motion and the entropy of vibrations are left out."]}, "run_times": {"this_property": ["Choice of a supercell, 2 runs: 1 to 2 s each on 16 vCPUs (AMD EPYC).", "r²SCAN single point, 13 runs: from 11 s (29 atoms, 8×8×8 k-mesh) to 8.0 min (116 atoms, 3×3×3 k-mesh, spin-polarised) on 16 vCPUs, summing to 36 min.", "r²SCAN relaxation in a fixed cell, 15 runs (116 atoms, 3×3×3 k-mesh): from 48 s (4 steps) to 13 min (5 steps) on 16 vCPUs, summing to 62 min.", "Together these used 26 vCPU-hours.", "Its runs, timed or not, include those on the perfect crystal, but not any shared ones behind its elements' energies and its competing phases."]}}